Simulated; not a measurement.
{"formula": "Sc4Zn2Ga5", "space_group": "P2/m", "property": "electric field gradients and quadrupole couplings", "method": {"name": "r²SCAN", "program": "dft", "known_error": "In our tests on 74 crystals, 83 quadrupole couplings of various elements lay typically 10% from the measured ones, and within 25% four times in five, though small ones can be far off."}, "notes": ["The gradients are for atoms at rest. Vzz is the tensor's principal value of largest size. A coupling is the size of eQVzz/h, for the isotope's tabulated quadrupole moment Q (Stone, IAEA, INDC(NDS)-0833, 2021). A site's number counts its element's sites in the structure's order."], "caution": "Some of these results are doubtful; see the notes after them.", "values": {"sites": {"Sc1": {"Vzz_1e21_V_per_m2": 1.42, "asymmetry": 0.84, "isotope": "45Sc", "quadrupole_coupling_size_MHz": 7.53, "highest_NQR_line_MHz": 1.49}, "Sc2": {"Vzz_1e21_V_per_m2": 0.68, "asymmetry": 0.16, "isotope": "45Sc", "quadrupole_coupling_size_MHz": 3.59, "highest_NQR_line_MHz": 0.768}, "Zn": {"Vzz_1e21_V_per_m2": 3.92, "asymmetry": 0.81, "isotope": "67Zn", "quadrupole_coupling_size_MHz": 11.6, "highest_NQR_line_MHz": 3.16}, "Ga1": {"Vzz_1e21_V_per_m2": -8.85, "asymmetry": 0.2, "Vzz_axis": "at 53° to its shortest bond (to Ga)", "isotope": "69Ga", "quadrupole_coupling_size_MHz": 36.6, "highest_NQR_line_MHz": 18.4}, "Ga2": {"Vzz_1e21_V_per_m2": -4.6, "asymmetry": 0.43, "Vzz_axis": "at 46° to its shortest bond (to Zn)", "isotope": "69Ga", "quadrupole_coupling_size_MHz": 19.0, "highest_NQR_line_MHz": 9.78}, "Ga3": {"Vzz_1e21_V_per_m2": -5.84, "asymmetry": 0.48, "Vzz_axis": "at 49° to its shortest bond (to Zn)", "isotope": "69Ga", "quadrupole_coupling_size_MHz": 24.1, "highest_NQR_line_MHz": 12.5}}}, "structure": {"cell": {"a": 6.94, "b": 3.182, "c": 8.954, "beta": 94.33}, "sites": [["Sc", "2m", 0.2213, 0, 0.5621], ["Sc", "2m", 0.3268, 0, 0.1121], ["Zn", "2n", 0.4396, 0.5, 0.367], ["Ga", "1b", 0, 0.5, 0], ["Ga", "2n", 0.0673, 0.5, 0.2991], ["Ga", "2n", 0.314, 0.5, 0.8345]], "relaxed_in": "r²SCAN", "starting_structure": "a calculated one from the Alexandria database"}, "ground_state": {"method": "r²SCAN", "program": "dft", "energy_above_hull_meV_per_atom": 128, "magnetic_order": "none"}, "notes_on_the_results": {"notes": ["By Löwdin's projections, Ga1's p orbital along the axis of Vzz holds 0.90 electrons, and the two across it 0.67 each on average; Ga2's p orbital along the axis of Vzz holds 0.95 electrons, and the two across it 0.79 each on average; Ga3's p orbital along the axis of Vzz holds 0.97 electrons, and the two across it 0.79 each on average. These counts move charge from anions to cations, so they compare only between sites with like neighbours, and to about 0.03 electron. In our tests such counts followed large changes of a gradient, but not always those of about 10%.", "At Sc1, Sc2 and Zn, a coarser mesh of k-points may change the gradient by up to a quarter, or by 0.04 × 10²¹ V/m² where it is small.", "Where the asymmetry is near 1, Vzz's sign and axis say little."]}, "run_times": {"this_property": ["r²SCAN single point with electric field gradients, 2 runs (11 atoms): 10 s (448 k-points) and 35 s (900 k-points) on 16 vCPUs.", "r²SCAN single point (11 atoms, 448 k-points): 16 s on 16 vCPUs (Intel Xeon).", "Together these used 16 vCPU-minutes."]}}